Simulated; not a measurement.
{"material": "amorphous Ge₁₁Se₈₁S₈", "family": "infrared chalcogenide glasses", "design": {"base": "Se", "second": "Ge", "second_percent": 11, "third": "S", "third_percent": 8, "fourth": null, "fourth_percent": 0}, "nominal_atomic_percent": {"Ge": 11.0, "S": 8.0, "Se": 81.0}, "method": "One cell of this glass, which learned potentials quenched from the melt and DFT then relaxed. One cell's values scatter about the glass's. The melts were cooled under a load, which was chosen to bring six trial glasses near their measured densities. So fast a quench leaves more disorder than a real glass has, and the composition may really crystallise or unmix. VASP then calculated the cells in r²SCAN+rVV10 at one k-point, without spin. A cell counts as relaxed if no force is over 0.15 eV/Å. A learned potential proposes how the ions follow a strain or a field, and directions in which it slides are pinned. That can leave one cell's modulus a fifth too high. The moduli are Voigt's averages, an upper bound. Neighbours are counted within 0.4 Å of the sum of their covalent radii but not across four-membered rings, and their means are over the atoms. The mean bond length averages each kind of bond's median. The formation energy is from the elements' crystals and molecules, whose runs had their own cutoff and k-meshes, with no correction. The electrons' responses are plain r²SCAN's. The spectrum is of independent electrons on a finer mesh, with the empty bands raised by HSE06's shift. Tauc's line is fitted where α is 100,000 to 400,000 per cm. The index is at 1550 nm, from that spectrum alone. The index leaves out the defects' absorption, below the Tauc gap or under 0.25 eV in r²SCAN. A nearly gapless cell's index can be a fifth from the others'.", "check_against_measurements": {"summary": "Against measurements on chalcogenide films and glasses, this method's mean error, and its root-mean-square error in a change, were: density 3% low and 4% (32 cases, and 1 with no value); Young's modulus 14% low and 20% (32 cases); index 7% high and 11% (18 cases); dielectric constant κ 4% high and 24% (8 cases, and 2 with no value); Tauc gap 22% low and 29% (27 cases). Over amorphous materials of all sorts, they were 1% high and 2% for 50 bond lengths, and 1% high and 13% for 53 coordination numbers. Between like materials the Tauc gap did no better than predicting no change. There were too few cases to judge dielectric constant κ. No formation energy or thermal conductivity was compared.", "properties": {"density": {"bar": "met", "least_change_taken_as_resolved": "10%"}, "Young's modulus": {"bar": "missed, with an error in a change of 20%, against a bar of 13% and 44% for predicting no change", "least_change_taken_as_resolved": "22%"}, "refractive index": {"bar": "missed, with an error in a change of 11%, against a bar of 3.5% and 22% for predicting no change", "least_change_taken_as_resolved": "13%"}, "mean bond length": {"bar": "missed, with an error in a change of 2.7% among films, against a bar of 2% and 22% for predicting no change", "least_change_taken_as_resolved": "4%"}, "mean coordination number": {"bar": "missed, with an error in a change of 13% (15% among films), against a bar of 10% and 69% for predicting no change", "least_change_taken_as_resolved": "17%"}}, "failed": {"Tauc gap, between like materials": "an error in a change of 29%, against a bar of 9% and 24% for predicting no change"}}, "atoms_in_the_cell": {"Ge": 11, "S": 8, "Se": 81}, "density_g_per_cm3": 4.067, "youngs_modulus_gpa": 12.745, "mean_coordination": 2.22, "mean_bond_length_angstrom": 2.351, "formation_energy_ev_per_atom": -0.014, "static_dielectric_constant": 7.616, "refractive_index": 2.504, "tauc_gap_ev": 1.62, "bulk_modulus_gpa": 10.305, "shear_modulus_gpa": 4.925, "electronic_dielectric_constant": 6.266, "hse06_gap_between_levels_at_gamma_ev": 1.791, "failures": [], "structure_from_the_learned_potential": {"cubic_cell_side_angstrom": 14.457, "positions_angstrom": {"Ge": [[8.741, 13.222, 12.584], [6.571, 0.962, 10.785], [5.49, 7.471, 8.843], [5.513, 4.254, 10.035], [4.098, 11.139, 4.111], [1.74, 8.867, 12.97], [4.612, 9.912, 11.049], [14.159, 6.349, 6.491], [1.97, 12.118, 11.041], [11.027, 11.51, 0.423], [3.845, 14.102, 5.477]], "S": [[10.667, 13.45, 13.785], [8.731, 6.185, 6.732], [6.436, 6.227, 10.461], [4.347, 1.181, 10.741], [0.716, 8.926, 0.508], [4.167, 12.064, 10.724], [8.788, 13.684, 6.457], [0.917, 1.505, 0.847]], "Se": [[6.512, 7.682, 1.37], [7.155, 2.895, 5.744], [10.383, 8.915, 9.954], [0.36, 0.414, 6.581], [4.335, 12.655, 0.225], [9.338, 13.426, 10.257], [3.475, 8.462, 9.558], [12.66, 6.136, 13.958], [13.106, 11.679, 5.795], [12.479, 8.783, 8.861], [13.129, 14.379, 10.887], [10.197, 5.613, 2.29], [13.778, 13.226, 12.81], [9.395, 11.71, 2.175], [3.822, 4.617, 8.381], [7.024, 3.359, 2.204], [8.039, 4.96, 5.018], [13.959, 2.131, 7.942], [13.805, 7.226, 10.003], [3.506, 9.396, 2.644], [1.633, 13.625, 12.805], [0.627, 5.13, 1.687], [11.479, 9.663, 13.487], [0.538, 8.606, 6.588], [11.684, 1.648, 8.285], [4.183, 3.181, 11.725], [1.389, 5.107, 5.342], [11.991, 6.968, 1.562], [8.309, 1.402, 2.199], [13.646, 2.123, 11.504], [12.078, 2.46, 13.174], [6.633, 7.126, 13.581], [2.871, 1.186, 1.914], [7.572, 11.272, 13.269], [4.346, 9.745, 6.032], [8.845, 8.222, 1.324], [9.388, 9.556, 3.123], [6.989, 9.789, 10.682], [1.624, 6.566, 12.378], [3.381, 1.88, 6.2], [7.089, 13.432, 9.597], [6.987, 9.21, 8.377], [10.69, 6.582, 12.667], [4.038, 9.453, 13.319], [10.637, 2.141, 6.241], [12.857, 11.31, 1.991], [0.484, 1.565, 4.542], [7.472, 0.745, 12.998], [0.464, 11.124, 0.915], [13.947, 5.294, 8.618], [13.652, 9.601, 4.9], [14.012, 14.375, 1.49], [0.751, 10.078, 11.213], [10.903, 4.987, 10.995], [6.26, 12.159, 3.91], [10.374, 2.138, 1.351], [10.723, 10.661, 11.433], [10.74, 5.477, 7.261], [6.13, 3.632, 0.059], [10.152, 2.968, 11.924], [4.396, 0.582, 0.261], [4.331, 12.729, 7.391], [5.767, 0.035, 4.137], [7.733, 5.039, 13.543], [13.017, 0.951, 3.391], [1.421, 6.487, 3.443], [3.428, 5.98, 13.788], [2.412, 12.778, 4.107], [9.302, 11.564, 6.294], [2.26, 11.634, 7.619], [7.413, 2.882, 9.666], [3.963, 7.951, 4.494], [2.574, 4.271, 0.703], [5.066, 6.059, 6.994], [6.515, 12.058, 0.845], [4.955, 2.887, 4.753], [11.398, 11.417, 7.381], [0.976, 12.977, 9.049], [11.286, 3.617, 2.928], [12.057, 6.138, 5.366], [10.409, 0.076, 5.163]]}}, "structure_relaxed_by_dft": {"cubic_cell_side_angstrom": 14.491, "positions_angstrom": {"Ge": [[8.754, 13.25, 12.62], [6.552, 0.922, 10.835], [5.44, 7.462, 8.906], [5.466, 4.221, 10.055], [4.175, 11.19, 4.178], [1.704, 8.829, 13.106], [4.565, 9.89, 11.165], [14.132, 6.409, 6.442], [1.905, 12.069, 11.041], [11.047, 11.571, 0.455], [3.906, 14.2, 5.538]], "S": [[10.666, 13.505, 13.839], [8.75, 6.104, 6.941], [6.448, 6.177, 10.46], [4.322, 1.144, 10.826], [0.612, 8.933, 0.581], [4.113, 12.038, 10.778], [8.856, 13.793, 6.556], [0.903, 1.556, 0.755]], "Se": [[6.585, 7.828, 1.384], [7.214, 2.845, 5.69], [10.454, 8.936, 9.999], [0.451, 0.343, 6.55], [4.339, 12.757, 0.093], [9.329, 13.444, 10.277], [3.422, 8.391, 9.738], [12.651, 6.144, 13.943], [13.067, 11.709, 5.787], [12.516, 8.841, 8.822], [12.936, 14.154, 10.819], [10.311, 5.611, 2.325], [13.715, 13.157, 12.794], [9.461, 11.786, 2.247], [3.763, 4.639, 8.419], [7.057, 3.354, 2.184], [8.127, 4.926, 5.147], [14.129, 2.084, 7.899], [14.0, 7.344, 9.867], [3.579, 9.53, 2.607], [1.511, 13.667, 12.723], [0.736, 5.174, 1.514], [11.577, 9.732, 13.559], [0.522, 8.652, 6.549], [11.828, 1.692, 8.247], [4.137, 3.171, 11.774], [1.258, 5.182, 5.177], [12.102, 6.949, 1.555], [8.391, 1.433, 2.166], [13.518, 1.908, 11.277], [12.16, 2.405, 13.078], [6.756, 7.201, 13.652], [2.827, 1.182, 1.846], [7.585, 11.314, 13.405], [4.53, 9.656, 5.961], [8.941, 8.276, 1.385], [9.549, 9.599, 3.166], [6.944, 9.746, 10.819], [1.59, 6.51, 12.482], [3.434, 1.954, 6.258], [7.072, 13.426, 9.63], [6.892, 9.277, 8.496], [10.68, 6.681, 12.674], [3.974, 9.48, 13.458], [10.741, 2.185, 6.222], [12.886, 11.413, 2.003], [0.491, 1.514, 4.507], [7.503, 0.747, 13.035], [0.479, 11.138, 0.969], [13.958, 5.348, 8.591], [13.626, 9.627, 4.9], [14.058, 14.411, 1.363], [0.671, 10.054, 11.374], [10.882, 5.049, 11.022], [6.344, 12.202, 4.155], [10.465, 2.138, 1.309], [10.755, 10.68, 11.487], [10.789, 5.475, 7.415], [6.235, 3.66, 0.007], [10.149, 3.052, 11.998], [4.365, 0.648, 0.184], [4.309, 12.878, 7.507], [5.849, 0.034, 4.179], [7.872, 5.113, 13.624], [13.091, 0.844, 3.331], [1.34, 6.632, 3.304], [3.553, 5.913, 13.575], [2.48, 12.845, 4.174], [9.313, 11.66, 6.431], [2.373, 11.552, 7.627], [7.383, 2.854, 9.718], [3.758, 7.96, 4.425], [2.758, 4.343, 0.756], [4.957, 6.105, 7.016], [6.489, 12.146, 0.846], [4.972, 2.98, 4.808], [11.432, 11.502, 7.469], [0.877, 12.758, 8.991], [11.401, 3.586, 2.893], [11.954, 6.293, 5.469], [10.437, 0.114, 5.177]]}}, "run_times": ["melt and quench on a learned NEP in LAMMPS, and an anneal on PET-MAD-S 1.6, 6 runs (100 atoms): 996 to 1,367 s each on 4 vCPUs (AMD EPYC).", "r²SCAN+rVV10 relaxation in VASP, 6 runs (100 atoms): 640 to 2,615 s each on 16 vCPUs (AMD EPYC, Intel Xeon).", "r²SCAN response to a field in VASP, 4 runs (100 atoms): 1,544 to 3,006 s each on 16 vCPUs (AMD EPYC, Intel Xeon).", "r²SCAN+rVV10 elastic constants in VASP, 6 runs (100 atoms): 796 to 1,632 s each on 16 vCPUs (AMD EPYC, Intel Xeon).", "HSE06 levels in VASP, 4 runs (100 atoms): 184 to 284 s each on 16 vCPUs (AMD EPYC, Intel Xeon).", "r²SCAN optical spectrum in VASP, 4 runs (100 atoms): 645 to 1,592 s each on 16 vCPUs (AMD EPYC, Intel Xeon).", "r²SCAN+rVV10 force constants in VASP, 3 runs (100 atoms): 587 to 847 s each on 16 vCPUs (AMD EPYC, Intel Xeon)."]}